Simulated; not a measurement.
{"formula": "SrZn2In", "space_group": "Pmma", "property": "relaxed structure and formation energy", "method": {"name": "r²SCAN", "program": "dft", "known_error": "On alloys and other crystals with few anions or none in our tests, it missed measured formation enthalpies by 0.05 eV per atom and volumes by 1.5% on average. Its competing phases and elements may have used any of our builds. Put on one zero, their energies agreed within 0.13 meV per atom in nine of ten, but about one magnetic run in fifty ended in another state."}, "notes": ["A learned potential took the relaxation's first steps, and DFT finished it. No distortion of lower symmetry was looked for, except any that an order of spins or orbitals brings, so the crystal may be unstable against one.", "The hull is built from a list of measured and predicted phases of these elements, in the same method. Most of those were relaxed by a learned potential and then loosely by DFT, which in a few left the potential's cell as it was.", "The states at the Fermi level are averaged over about 0.1 eV.", "A label such as Zn1 counts that element's sites, in the structure's order.", "The formation energy is relative to fcc Sr (ferromagnetic in r²SCAN, unlike the real metal; the moments lower that metal by about 8 meV per Sr atom), hcp Zn and tetragonal In."], "values": {"formation_energy_eV_per_atom": -0.351, "energy_above_hull_meV_per_atom": 47, "cohesive_energy_eV_per_atom": 2.14, "band_gap_eV": 0.0, "states_at_fermi_level_per_eV_per_atom": 0.42, "unenhanced_sommerfeld_coefficient_mJ_per_K2_per_mol_of_atoms": 0.99, "density_g_per_cm3": 5.98, "volume_Å3_per_atom": 23.14, "magnetic_order": "none", "dimensions_of_bonding": 3, "is_polar": false, "nearest_neighbours_Å": {"Zn–Zn": 2.63, "Zn–In": 2.84, "Sr–Zn": 3.19}, "neighbours": {"Sr": "7 Zn (1 at 3.19, 2 at 3.29 and 4 at 3.55 Å), 6 In (4 at 3.49 and 2 at 3.52 Å) and 2 Sr at 4.00 Å", "Zn1": "6 Zn (4 at 2.63 and 2 at 2.76 Å), 2 In at 2.93 Å and 4 Sr at 3.55 Å [icosahedron]", "Zn2": "6 Zn (4 at 2.63 and 2 at 3.10 Å), 2 In at 2.84 Å and 3 Sr (1 at 3.19 and 2 at 3.29 Å)", "In": "4 Zn (2 at 2.84 and 2 at 2.93 Å) and 6 Sr (4 at 3.49 and 2 at 3.52 Å)"}, "shortest_distances_of_other_pairs_Å": {"In–In": 3.86}, "lowest_mixture_of_other_formulas": [{"formula": "SrZn5", "space_group": "Pnma", "share_of_atoms": 0.6, "formation_energy_eV_per_atom": -0.26, "structure_is_from": "the Materials Project"}, {"formula": "SrIn2", "space_group": "P6_3/mmc", "share_of_atoms": 0.3, "formation_energy_eV_per_atom": -0.621, "structure_is_from": "the Materials Project"}, {"formula": "SrIn", "space_group": "Fdd2", "share_of_atoms": 0.1, "formation_energy_eV_per_atom": -0.564, "structure_is_from": "the Materials Project"}], "energy_above_that_mixture_meV_per_atom": 47}, "structure": {"cell": {"a": 5.526, "b": 4.257, "c": 7.87}, "sites": [["Sr", "2e", 0.25, 0, 0.3159], ["Zn", "2b", 0, 0.5, 0], ["Zn", "2e", 0.25, 0, 0.9108], ["In", "2f", 0.25, 0.5, 0.6714]], "relaxed_in": "r²SCAN", "before_relaxation": {"source": "a calculated one from the Alexandria database", "space_group": "Pmma", "cell": {"a": 5.579, "b": 4.318, "c": 7.889}, "sites": [["Sr", "2e", 0.25, 0, 0.3099], ["Zn", "2b", 0, 0.5, 0], ["Zn", "2e", 0.25, 0, 0.9069], ["In", "2f", 0.25, 0.5, 0.6566]]}}, "notes_on_the_results": {"notes": ["Another structure of this formula, one built by analogy with a form of SrHg₂In, in space group Fm-3m, lies 133 meV per atom above the crystal.", "No lower state came from starting with parallel spins."]}, "run_times": {"relaxation_and_ground_state": ["The learned potential PET-MAD, first guess at the structure, which DFT may not use (8 atoms): 23 s on 4 vCPUs (Intel Xeon).", "r²SCAN single point, 5 runs (8 atoms): from 8 s (180 k-points, light settings) to 19 s (180 k-points, spin-polarised, light settings) on 4 vCPUs (AMD EPYC), summing to 72 s.", "r²SCAN relaxation, 2 runs (8 atoms, 5 steps): 10 s (210 k-points) and 15 s (490 k-points) on 16 vCPUs (AMD EPYC).", "r²SCAN single point with band energies (8 atoms, 252 k-points, bands at 212 k-points): 11 s on 16 vCPUs (AMD EPYC).", "Together these used 16 vCPU-minutes."]}}